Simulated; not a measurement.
{"formula": "HfNbC", "space_group": "Pmn2_1", "property": "optical response and colour of a metal", "method": {"name": "r²SCAN", "program": "dft", "known_error": "In our tests on 21 metals, its reflectance near 633 nm missed the measured one by 4 percentage points in the median, but by 19 to 28 in copper, TiN and AuAl₂, and in an earlier test by 38 in VN."}, "notes": ["The spectrum is that of independent particles, without local fields or spin–orbit coupling. The free electrons' damping isn't calculated, but taken as 0.1 eV. The transitions between bands are smeared by 0.1 eV, and their lifetimes, which would smooth peaks and dips, are left out.", "A reflectance is a flat surface's at normal incidence, and the colour is that of its mirror reflection in daylight. They and ε are means over polarisations. The film is free-standing and has that mean ε, and the sunlight is AM1.5G. The sphere is far smaller than the wavelength, and a value for a range is a mean over photon energy.", "The lowest plasmon is taken as the first energy at which ε₁ rises through zero with an ε₂ under 2, or under 5 if that zero is sharp. The strongest peak of energy loss can lie far higher. Over 8 eV ε₁ often grazes zero, so the plasmon can be many eV wide, and another zero could have counted. Its energy hasn't been tested against measurement."], "structure": {"cell": {"a": 3.246, "b": 5.212, "c": 5.378}, "sites": [["Hf", "2a", 0, 0.0274, 0], ["Nb", "2a", 0, 0.4727, 0.3687], ["C", "2a", 0, 0.7404, 0.686]], "relaxed_in": "r²SCAN", "starting_structure": "a calculated one from the Alexandria database"}, "values": {"unscreened_plasma_energy_of_free_electrons_eV": 3.61, "least_unscreened_plasma_energy_over_polarisations_eV": 2.62, "polarisation_of_plasmon_and_onset": "along a", "lowest_plasmon_eV": 19.08, "interband_onset_eV": null, "reflectance_percent": {"450 nm": 43, "550 nm": 44, "633 nm": 47, "650 nm": 47}, "permittivity_at_633_nm": {"ε1": 4.3, "ε2": 17}, "interband_ε2": {"0.5 eV": 32, "0.75 eV": 29, "1 eV": 26, "1.25 eV": 22, "1.5 eV": 20, "2 eV": 16, "3 eV": 13, "5 eV": 10}, "colour_CIELAB": {"L*": 73, "a*": 0, "b*": 2, "C*": 2}, "sunlight_absorbed_by_an_opaque_piece_percent": 49, "daylight_through_a_10_nm_film_percent": 29, "width_of_hyperbolic_range_eV": 0.0, "absorption_of_a_small_sphere_in_water_um2_per_um3": {"400 to 700 nm": 13, "700 to 1350 nm": 6.1}, "mean_interband_ε2_from_800_to_2500_nm": 25}, "ground_state": {"method": "r²SCAN", "program": "dft", "energy_above_hull_meV_per_atom": 102, "magnetic_order": "none"}, "notes_on_the_results": {"notes": ["The free electrons' plasma energy is 3.61 eV (4.9 along a, 2.8 along b and 2.6 along c). The plasmon is given for light polarised along a, where the crystal conducts best. That polarisation's ε₁ first rises through zero at 1.64 eV, but with an ε₂ of 14 that is too damped to count as a plasmon. The lowest zero that is sharp, or has little loss, is the plasmon at 19.08 eV.", "For light polarised along a, the ε₂ of the transitions between bands is already over 1 at 0.3 eV, the lowest energy that is looked at, so no onset is given. A clear window, in which it stays under 1 just above the plasmon, is looked for only where the plasmon lies under 5 eV.", "At 633 nm, by axis, ε is 2.3 + 12i along a, 7.9 + 15i along b and 2.8 + 24i along c. Depending on the polarisation, it reflects 42% along a, 44% along b and 55% along c, a contrast of 13 points.", "The absorption of a small sphere of it in water has no strong, clear peak between 0.5 and 5 eV, but rises to 46 μm² per μm³ by 5 eV. The sphere's plasmon needs ε₁ near −3.5 and a small ε₂.", "From 0.34 eV to 1.63 eV, ε₁ is negative for one polarisation and positive for another, and that is the widest of several such stretches. But to count as hyperbolic it has to be larger in size than ε₂ in both, and no such range is 0.05 eV wide. Within that stretch it comes nearest at 0.72 eV, where ε is −28 + 27i along a, 12 + 33i along b and 19 + 36i along c."]}, "run_times": {"this_property": ["r²SCAN single point with independent-particle optics (6 atoms, 648 k-points, 49 empty bands): 10 min on 4 vCPUs (AMD EPYC)."]}}